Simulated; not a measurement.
{"formula": "Ca4SeS3", "space_group": "P2/c", "property": "phonon spectrum", "method": {"name": "harmonic phonons by finite displacements in r²SCAN", "program": "The DFT code for the forces and phonopy 4.13 for the interpolation, with our own scripts for the force constants and sums", "known_error": "In our tests of r²SCAN on insulators without moments, the highest optical frequency at Γ, without any longitudinal shift, was typically 1.3% from the measured one (91 crystals) and the entropy at 298 K 1.2% (62), with nine in ten within about 6 and 4%, but one soft polar mode was 30% too low."}, "notes": ["The force constants are from frozen waves at 8 distinct wavevectors, on a superlattice that is at least 14 Å across.", "The LO–TO splitting is from Born charges and ε∞ found by perturbation theory with r²SCAN.", "The optical frequencies at Γ are without the shift of the longitudinal modes.", "The sums over the modes are given whether or not the crystal survives to each temperature, and leave out anharmonicity and thermal expansion.", "An instability between the calculated wavevectors could be missed, as could a weak one to a uniform strain.", "The Debye temperature is that of a Debye spectrum with the same mean frequency, and can lie far from the usual one, which rests on the sound waves.", "The dispersion's lines are in the reciprocal axes of the conventional cell, and run from Γ up to the wave that doubles the primitive cell. A point with * is interpolated, which is least sure for the lowest branches, and can make a real mode imaginary. At ζ = 0 the longitudinal modes have their shift for that direction.", "Wavevectors q are in the reciprocal axes of the conventional cell.", "The remaining notes are on the crystal's structure and ground state.", "The gap in r²SCAN is typically 20 to 30% too narrow, by our tests."], "structure": {"cell": {"a": 7.05, "b": 8.143, "c": 7.049, "beta": 109.48}, "sites": [["Ca", "4g", 0.2513, 0.121, 0.0043], ["Ca", "4g", 0.2573, 0.3709, 0.4987], ["Se", "2e", 0, 0.6257, 0.25], ["S", "2e", 0, 0.1239, 0.25], ["S", "2f", 0.5, 0.3738, 0.25], ["S", "2f", 0.5, 0.8761, 0.25]], "relaxed_in": "r²SCAN", "starting_structure": "a calculated one from the Alexandria database"}, "values": {"has_imaginary_modes": false, "highest_frequency_cm-1": 334, "optical_frequencies_at_gamma_cm-1": [106, 106, 117, 121, 138, 139, 143, 147, 147, 150, 158, 158, 160, 167, 167, 170, 177, 178, 181, 182, 189, 193, 193, 196, 200, 205, 207, 217, 218, 219, 224, 224, 224, 228, 233, 233, 234, 240, 246, 259, 261, 267, 268, 274, 275], "highest_longitudinal_frequency_at_gamma_cm-1": 334, "frequencies_at_zone_boundary_cm-1": {"q = (0, 1/2, 0)": [65, 71, 81, 87, 110, 118, 119, 134, 136, 137, 146, 147, 149, 158, 160, 161, 164, 165, 165, 176, 181, 188, 190, 193, 193, 196, 197, 199, 215, 215, 217, 218, 218, 224, 228, 228, 231, 237, 239, 239, 244, 245, 246, 249, 257, 259, 305, 327], "q = (1/2, 0, 1/2)": [81, 81, 82, 82, 104, 104, 113, 113, 130, 130, 147, 147, 152, 152, 158, 158, 167, 167, 168, 168, 173, 173, 182, 182, 189, 189, 206, 206, 215, 215, 218, 218, 221, 221, 224, 224, 230, 230, 239, 239, 259, 259, 268, 268, 274, 274, 277, 277], "q = (1/2, 0, 0)": [88, 88, 101, 101, 112, 114, 117, 131, 131, 135, 138, 140, 151, 154, 154, 156, 157, 166, 166, 170, 178, 191, 193, 198, 199, 200, 202, 203, 207, 210, 211, 214, 217, 222, 223, 224, 229, 230, 231, 232, 246, 249, 253, 255, 259, 263, 307, 328], "q = (1/2, 1/2, 0)": [91, 93, 100, 100, 103, 112, 120, 125, 129, 129, 137, 147, 153, 158, 158, 166, 168, 170, 173, 180, 184, 188, 189, 191, 191, 196, 197, 210, 214, 215, 219, 219, 219, 223, 224, 226, 227, 230, 231, 232, 239, 242, 247, 250, 273, 279, 291, 293], "q = (0, 1/2, 1/2)": [92, 92, 102, 102, 106, 106, 120, 120, 129, 129, 149, 149, 150, 150, 164, 164, 168, 168, 176, 176, 186, 186, 188, 188, 197, 197, 200, 200, 217, 217, 219, 219, 220, 220, 224, 224, 227, 227, 236, 236, 240, 240, 246, 246, 278, 278, 293, 293], "q = (0, 0, 1/2)": [92, 92, 93, 93, 113, 113, 128, 128, 138, 138, 140, 140, 144, 144, 154, 154, 164, 164, 171, 171, 181, 181, 195, 195, 199, 199, 204, 204, 208, 208, 213, 213, 219, 219, 223, 223, 228, 228, 235, 235, 245, 245, 254, 254, 263, 263, 319, 319], "q = (1/2, 1/2, 1/2)": [102, 102, 105, 105, 116, 116, 122, 122, 130, 130, 132, 132, 138, 138, 144, 144, 165, 165, 180, 180, 191, 191, 196, 196, 197, 197, 200, 200, 207, 207, 215, 215, 220, 220, 224, 224, 227, 227, 230, 230, 237, 237, 255, 255, 285, 285, 297, 297]}, "dispersion_cm-1": {"(ζ, 0, 0)": {"ζ = 0": [0, 0, 0, 106, 107, 117, 121, 139, 139, 143, 147, 147, 150, 158, 158, 160, 167, 167, 170, 177, 178, 182, 183, 189, 193, 193, 198, 200, 205, 207, 217, 218, 224, 224, 225, 226, 233, 233, 234, 239, 246, 255, 261, 267, 268, 274, 275, 334], "ζ = 1/4*": [49, 50, 73, 109, 116, 119, 121, 128, 131, 140, 140, 145, 147, 148, 159, 159, 165, 166, 169, 175, 184, 188, 188, 192, 195, 196, 200, 207, 209, 211, 212, 218, 219, 220, 225, 226, 231, 232, 233, 234, 243, 245, 252, 263, 266, 271, 295, 331], "ζ = 1/2": [88, 88, 101, 101, 112, 114, 117, 131, 131, 135, 138, 140, 151, 154, 154, 156, 157, 166, 166, 170, 178, 191, 193, 198, 199, 200, 202, 203, 207, 210, 211, 214, 217, 222, 223, 224, 229, 230, 231, 232, 246, 249, 253, 255, 259, 263, 307, 328]}, "(0, ζ, 0)": {"ζ = 0": [0, 0, 0, 106, 107, 117, 121, 138, 141, 143, 147, 147, 150, 158, 158, 160, 167, 167, 169, 177, 178, 181, 182, 189, 193, 193, 196, 200, 205, 208, 218, 219, 224, 224, 225, 228, 233, 233, 234, 240, 246, 259, 261, 262, 267, 274, 274, 334], "ζ = 1/4*": [35, 43, 62, 97, 109, 119, 122, 132, 137, 140, 147, 150, 151, 158, 160, 160, 164, 166, 170, 176, 177, 185, 185, 187, 192, 197, 199, 204, 204, 217, 219, 221, 221, 224, 225, 228, 228, 232, 232, 242, 243, 247, 258, 260, 263, 264, 293, 331], "ζ = 1/2": [65, 71, 81, 87, 110, 118, 119, 134, 136, 137, 146, 147, 149, 158, 160, 161, 164, 165, 165, 176, 181, 188, 190, 193, 193, 196, 197, 199, 215, 215, 217, 218, 218, 224, 228, 228, 231, 237, 239, 239, 244, 245, 246, 249, 257, 259, 305, 327]}, "(0, 0, ζ)": {"ζ = 0": [0, 0, 0, 106, 107, 117, 121, 139, 139, 143, 147, 147, 150, 158, 158, 160, 167, 167, 170, 177, 178, 182, 182, 189, 193, 193, 198, 200, 205, 207, 217, 218, 224, 224, 225, 228, 233, 233, 234, 236, 246, 259, 261, 267, 268, 274, 275, 332], "ζ = 1/4*": [49, 49, 73, 108, 115, 116, 122, 134, 135, 136, 138, 145, 149, 150, 156, 160, 163, 166, 170, 176, 177, 187, 190, 193, 194, 197, 200, 205, 211, 212, 213, 215, 220, 221, 225, 226, 228, 233, 235, 238, 238, 246, 247, 266, 266, 269, 299, 329], "ζ = 1/2": [92, 92, 93, 93, 113, 113, 128, 128, 138, 138, 140, 140, 144, 144, 154, 154, 164, 164, 171, 171, 181, 181, 195, 195, 199, 199, 204, 204, 208, 208, 213, 213, 219, 219, 223, 223, 228, 228, 235, 235, 245, 245, 254, 254, 263, 263, 319, 319]}}, "density_of_states": {"bin_width_cm-1": 20, "percent_of_modes": [0, 0, 1, 2, 4, 7, 8, 11, 9, 12, 14, 16, 7, 4, 2, 1, 1]}, "mean_frequency_cm-1": 188, "mean_frequency_by_element_cm-1": {"Ca": 183, "Se": 137, "S": 211}, "debye_temperature_of_the_mean_frequency_K": 360, "widest_gap_cm-1": 0, "zero_point_energy_meV_per_atom": 34.9, "vibrational_free_energy_meV_per_atom": {"50 K": 35, "100 K": 32, "200 K": 17, "298 K": -9, "600 K": -131, "1000 K": -351}, "vibrational_entropy_J_per_K_mol_atoms": {"50 K": 1.7, "100 K": 8.1, "200 K": 20.7, "298 K": 29.6, "600 K": 46.4, "1000 K": 59.0}, "isochoric_heat_capacity_J_per_K_mol_atoms": {"50 K": 4.7, "100 K": 14.2, "200 K": 21.3, "298 K": 23.2, "600 K": 24.5, "1000 K": 24.8}, "isochoric_specific_heat_at_298_K_J_per_g_K": 0.553, "mean_on_site_force_constant_N_per_m": {"Ca": 86, "Se": 97, "S": 89}, "rms_displacement_along_one_axis_at_298_K_Å": {"Ca": 0.091, "Se": 0.085, "S": 0.088}, "rms_displacement_along_one_axis_at_0_K_Å": {"Ca": 0.051, "Se": 0.042, "S": 0.052}, "rms_displacement_by_axis_at_298_K_Å": {"Ca": {"a": 0.091, "b": 0.091, "c": 0.091}, "Se": {"a": 0.085, "b": 0.085, "c": 0.086}, "S": {"a": 0.088, "b": 0.088, "c": 0.088}}}, "ground_state": {"method": "r²SCAN", "program": "dft", "energy_above_hull_meV_per_atom": 7, "magnetic_order": "none"}, "notes_on_the_results": {"notes": ["The zone's boundary is listed only where a wave doubles the cell. The softest mode there has 43% of its kinetic energy on Se, 41% on Ca and 17% on S. Se moves furthest.", "The spectrum has no gap wider than 6 cm⁻¹."]}, "run_times": {"this_property": ["r²SCAN single point, 29 runs (16 atoms, 48 k-points): 25 to 36 s each on 4 vCPUs (AMD EPYC), summing to 15 min.", "r²SCAN single point, 86 runs (32 atoms, 24 k-points): 11 to 27 s each on 16 vCPUs (AMD EPYC), summing to 27 min.", "r²SCAN DFPT permittivity and Born charges with their ground state (16 atoms, 40 k-points, further k-points of its own for the field's response): 37 s on 16 vCPUs (AMD EPYC).", "phonopy, phonon spectrum and thermal properties from given force constants (16 atoms): 3 s on 4 vCPUs (AMD EPYC).", "phonopy, phonon density of states from given force constants (16 atoms): 2 s on 4 vCPUs (AMD EPYC).", "phonopy, phonon dispersion from given force constants (16 atoms): 2 s on 4 vCPUs (AMD EPYC).", "Together these used 8.4 vCPU-hours."]}}